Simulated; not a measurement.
{"formula": "Zr3Co8Al", "space_group": "R3m", "property": "magnetic ground state among collinear orders", "method": {"name": "r²SCAN", "program": "dft", "known_error": "On metals of V to Ni other than oxides and halides in our tests, it told rightly whether a magnet has a net moment or is an antiferromagnet in 82 of 96, made strong magnets' net moments 14% too large on average, and gave moments to 13 of 22 that have no magnetic order. Its competing phases and elements may have used any of our builds. Put on one zero, their energies agreed within 0.13 meV per atom in nine of ten, but about one magnetic run in fifty ended in another state."}, "notes": ["The moments are spins alone, and a site's is that within a sphere whose radius is about 0.4 of its atom's shortest bond.", "A label such as Zr1 counts that element's sites, in the structure's order.", "Moments that are too large can reverse the polarisation's sign, as they do in iron.", "r²SCAN puts the magnetic metals Cr, Fe and Co too low in energy beside many of their compounds, so one that has been made can seem unstable, most of all where that element is among its competing phases.", "In our tests r²SCAN made most magnetic metals' net moments too large, a few by over half. A weak moment can be several times too large, and even a large one may not be real."], "caution": "Some of these results are doubtful; see the notes after them.", "values": {"magnetic_order": "ferromagnetic", "kind_of_order_is_decided_in_this_method": true, "net_moment_μB_per_formula_unit": 9.08, "magnetisation_T": 0.65, "site_moments_μB": {"Zr1": -0.3, "Zr2": -0.35, "Zr3": -0.35, "Co1": 1.51, "Co2": 1.37, "Co3": 1.48, "Co4": 1.41}, "spin_polarisation_at_fermi_level_percent": -44, "list_of_orders": [{"order": "parallel spins", "energy_meV_per_magnetic_atom": 0}, {"order": "spins opposed in none of the Co1–Co4 pairs at 2.41 Å, all of the Co1–Co3 pairs at 2.43 Å, none of the Co2–Co3 pairs at 2.43 Å and none of the Co2–Co4 pairs at 2.44 Å", "energy_meV_per_magnetic_atom": 19.9}, {"order": "spins opposed in none of the Co1–Co4 pairs at 2.41 Å, none of the Co1–Co3 pairs at 2.43 Å, none of the Co2–Co3 pairs at 2.43 Å and all of the Co2–Co4 pairs at 2.44 Å", "energy_meV_per_magnetic_atom": 27}, {"order": "spins opposed in all of the Co1–Co4 pairs at 2.41 Å, none of the Co1–Co3 pairs at 2.43 Å, none of the Co2–Co3 pairs at 2.43 Å and none of the Co2–Co4 pairs at 2.44 Å", "energy_meV_per_magnetic_atom": 35}]}, "structure": {"cell": {"a": 4.852, "c": 23.8}, "sites": [["Zr", "3a", 0, 0, 0], ["Zr", "3a", 0, 0, 0.1272], ["Zr", "3a", 0, 0, 0.5087], ["Co", "3a", 0, 0, 0.3163], ["Co", "3a", 0, 0, 0.8163], ["Co", "9b", 0.1658, 0.8342, 0.9], ["Co", "9b", 0.167, 0.833, 0.3987], ["Al", "3a", 0, 0, 0.6314]], "relaxed_in": "r²SCAN", "starting_structure": "a calculated one from the Materials Project"}, "ground_state": {"method": "r²SCAN", "program": "dft", "energy_above_hull_meV_per_atom": 65}, "notes_on_the_results": {"notes": ["By their coarse meshes of k-points, the list's energies can be several meV off.", "The polarisation is averaged over about 0.1 eV, and is negative since it favours the minority spin.", "The opposed moments on Zr are too small to count in the order's name, and over 0.5 μB they would make it ferrimagnetic.", "This is the lowest state found from 20 collinear starts. The list's distances and energies, per Co, are from rougher runs with fewer k-points, on the structure relaxed from parallel spins. With the two compared states relaxed and with the full k-points, the best other state of short period (spins opposed in all of the Co1–Co4 pairs at 2.41 Å, none of Co1–Co3 at 2.43 Å, all of Co2–Co3 at 2.43 Å and none of Co2–Co4 at 2.44 Å) lies 38 meV per Co higher. An order that turns over less often, as with two layers up and two down, or unevenly, as with one spin in four, lies closer to parallel spins, at +18.3 meV per Co with the full k-points, but isn't counted as the best other state. At least one more order whose period is longer than the shortest in its direction lies closer too, and isn't counted either. The list leaves out further states, from +33 up.", "The best other state, which lay at +57 meV per Co in the rougher runs, has relaxed into a structure that differs from the ground state's by a strain of up to 3.2% and shifts of up to 0.04 Å. A start with parallel spins that is relaxed from there reaches no clearly lower form."]}}